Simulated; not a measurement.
{"formula": "Sc3IBr7", "space_group": "Cm", "property": "band gap", "method": {"name": "HSE06, without phonons or spin–orbit coupling", "program": "dft", "known_error": "In our tests HSE06 and r²SCAN disagreed on which magnets are half-metals, as on Co₂MnSi and Co₂FeSi, and we have no test of one spin's gap against measurement."}, "notes": ["HSE06 exaggerates a metal's splitting of the spins, and can make a half-metal of one that really has no such gap, or no moments.", "The calculation keeps the crystal's symmetry, so it could miss a gap that needs orbitals or charges to order, or atoms to pair.", "The remaining notes are on the crystal's structure and ground state.", "Without a U, r²SCAN+rVV10 can turn an insulating oxide or halide with moments into a metal.", "r²SCAN+rVV10 can give a metal moments that are too large, or that the real one lacks, and can choose the wrong order."], "caution": "The crystal's structure or ground state is in some doubt; see the notes after the results.", "values": {"band_gap_eV": 0.0, "gap_of_one_spin_eV": 3.88, "sizes_of_the_largest_moments_within_atomic_spheres_μB": {"Sc": 0.23}}, "structure": {"cell": {"a": 13.369, "b": 7.719, "c": 9.143, "beta": 135.39}, "sites": [["Sc", "2a", 0, 0, 0], ["Sc", "4b", 0.2493, 0.2485, 0.0038], ["I", "2a", 0.6919, 0, 0.7131], ["Br", "2a", 0.2148, 0, 0.7711], ["Br", "2a", 0.2883, 0, 0.2555], ["Br", "2a", 0.7857, 0, 0.2365], ["Br", "4b", 0.0268, 0.2421, 0.2326], ["Br", "4b", 0.4713, 0.256, 0.7683]], "relaxed_in": "r²SCAN+rVV10", "starting_structure": "a calculated one from the Alexandria database"}, "ground_state": {"method": "r²SCAN+rVV10", "program": "dft", "energy_above_hull_meV_per_atom": 18, "band_gap_eV": 0.0, "band_gap_with_spin_orbit_eV": 0.0, "magnetic_order": "ferromagnetic", "kind_of_order_is_decided_in_this_method": false}, "notes_on_the_results": {"notes": ["It is a half-metal in HSE06: the minority spin has a gap of 3.88 eV, with the Fermi level about 3.5 eV above the gap's lower edge.", "In r²SCAN+rVV10 it is a half-metal too.", "The remaining notes are on the crystal's structure and ground state.", "The magnetic order is undecided, since the lowest states are too close to rank with confidence.", "The ground state's Fermi level lies about 0.2 eV above a gap of about 2.7 eV, with 1 electron between them for every 11 atoms."]}, "run_times": {"this_property": ["HSE06 single point with band energies (11 atoms, 45 k-points, bands at 11 k-points, spin-polarised): 2.8 min on 16 vCPUs (Intel Xeon)."]}}